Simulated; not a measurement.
{"formula": "CrGeSbO6", "space_group": "P4_2nm", "property": "band gap", "method": {"name": "HSE06, without phonons or spin–orbit coupling, but for the values that name the coupling", "program": "dft", "known_error": "In our tests on 44 magnetic insulators of 3d metals, HSE06 missed the measured gap, mostly an edge of absorption, by 0.7 eV on average, and was usually too wide."}, "notes": ["Whether the gap is direct is judged in the zone of the magnetic cell, which is twice as large as the crystal's primitive cell and folds its bands.", "Excitations within a partly filled d shell can absorb light far below this gap.", "That is with the moments along c, and is only an estimate, since a magnet's band edges may be other states in the two methods.", "The remaining notes are on the crystal's structure and ground state.", "r²SCAN+U can choose the wrong magnetic order, or give one to a crystal that really has none."], "values": {"band_gap_eV": 3.76, "gap_type": "indirect", "least_direct_gap_eV": 3.9, "band_gap_with_spin_orbit_eV": 3.76, "sizes_of_the_largest_moments_within_atomic_spheres_μB": {"Cr": 2.45}}, "structure": {"cell": {"a": 4.536, "c": 8.993}, "sites": [["Cr", "2a", 0, 0, 0], ["Ge", "2a", 0, 0, 0.3327], ["Sb", "2a", 0, 0, 0.6668], ["O", "4c", 0.19, 0.19, 0.1725], ["O", "4c", 0.1914, 0.1914, 0.494], ["O", "4c", 0.2018, 0.2018, 0.8328]], "relaxed_in": "r²SCAN+U (U = 1 eV on Cr)", "starting_structure": "a calculated one from the Materials Project"}, "ground_state": {"method": "r²SCAN+U", "program": "dft", "energy_above_hull_meV_per_atom": 0, "band_gap_eV": 2.46, "band_gap_with_spin_orbit_eV": 2.46, "magnetic_order": "antiferromagnetic"}, "notes_on_the_results": {"notes": ["Spin–orbit coupling doesn't change the gap in r²SCAN+U on this structure, and so is taken not to change HSE06's."]}, "run_times": {"this_property": ["HSE06 single point with band energies (36 atoms, 45 k-points, bands at 8 k-points, spin-polarised): 2.8 min on 32 vCPUs (AMD EPYC)."]}}